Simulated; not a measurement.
{"formula": "Ti8N5", "space_group": "P-4m2", "property": "optical response and colour of a metal", "method": {"name": "r²SCAN", "program": "dft", "known_error": "In our tests on 21 metals, its reflectance near 633 nm missed the measured one by 4 percentage points in the median, but by 19 to 28 in copper, TiN and AuAl₂, and in an earlier test by 38 in VN."}, "notes": ["The spectrum is that of independent particles, without local fields or spin–orbit coupling. The free electrons' damping isn't calculated, but taken as 0.1 eV. The transitions between bands are smeared by 0.1 eV, and their lifetimes, which would smooth peaks and dips, are left out.", "A reflectance is a flat surface's at normal incidence, and the colour is that of its mirror reflection in daylight. They and ε are means over polarisations. The film is free-standing and has that mean ε, and the sunlight is AM1.5G. The sphere is far smaller than the wavelength, and a value for a range is a mean over photon energy.", "The lowest plasmon is taken as the first energy at which ε₁ rises through zero with an ε₂ under 2, or under 5 if that zero is sharp. The strongest peak of energy loss can lie far higher. Over 8 eV ε₁ often grazes zero, so the plasmon can be many eV wide, and another zero could have counted. Its energy hasn't been tested against measurement."], "values": {"unscreened_plasma_energy_of_free_electrons_eV": 2.84, "polarisation_of_plasmon_and_onset": "none, as they are those of the mean ε", "lowest_plasmon_eV": 14.74, "interband_onset_eV": null, "reflectance_percent": {"450 nm": 51, "550 nm": 55, "633 nm": 57, "650 nm": 58}, "permittivity_at_633_nm": {"ε1": -4.3, "ε2": 18}, "interband_ε2": {"0.5 eV": 65, "0.75 eV": 51, "1 eV": 41, "1.25 eV": 33, "1.5 eV": 29, "2 eV": 17, "3 eV": 12, "5 eV": 8.3}, "plasmonic_quality_−ε1/ε2_at_633_nm": 0.24, "colour_CIELAB": {"L*": 78, "a*": 1, "b*": 3, "C*": 3}, "sunlight_absorbed_by_an_opaque_piece_percent": 41, "daylight_through_a_10_nm_film_percent": 27, "width_of_hyperbolic_range_eV": 0.0, "absorption_of_a_small_sphere_in_water_um2_per_um3": {"400 to 700 nm": 18, "700 to 1350 nm": 4.8}, "mean_interband_ε2_from_800_to_2500_nm": 42}, "structure": {"cell": {"a": 4.181, "c": 8.579}, "sites": [["Ti", "2e", 0, 0, 0.2409], ["Ti", "2f", 0.5, 0.5, 0.256], ["Ti", "2g", 0, 0.5, 0.0156], ["Ti", "2g", 0, 0.5, 0.4854], ["N", "1a", 0, 0, 0], ["N", "1b", 0.5, 0.5, 0], ["N", "1c", 0.5, 0.5, 0.5], ["N", "2g", 0, 0.5, 0.2488]], "relaxed_in": "r²SCAN", "starting_structure": "a calculated one from the Materials Project"}, "ground_state": {"method": "r²SCAN", "program": "dft", "energy_above_hull_meV_per_atom": 44, "magnetic_order": "none"}, "notes_on_the_results": {"notes": ["The free electrons' plasma energy is 2.84 eV (2.8 across c and 2.9 along c). The mean ε₁ first rises through zero at 4.05 eV, but with an ε₂ of 6.3 that is too damped to count as a plasmon. The lowest zero that is sharp, or has little loss, is the plasmon at 14.74 eV.", "Up to 8 eV, the mean ε₂ of the transitions between bands has a local peak of 8.5 at 4.9 eV. It is already over 1 at 0.3 eV, the lowest energy that is looked at, so no onset is given. A clear window, in which it stays under 1 just above the plasmon, is looked for only where the plasmon lies under 5 eV.", "At 633 nm, by axis, ε is −1.8 + 17i across c and −9.3 + 20i along c. Depending on the polarisation, it reflects 53% across c and 64% along c, a contrast of 11 points.", "Between 0.5 and 5 eV, a small sphere of it in water absorbs with its most prominent peak at 3.92 eV, where its cross-section for each volume is 54 μm² per μm³ and ε is −1.1 + 6.6i for the polarisation that absorbs most. The sphere's plasmon needs ε₁ near −3.5 and a small ε₂.", "From 6.35 eV to 7.15 eV, ε₁ is negative for one polarisation and positive for another, and that is the widest of several such stretches. But to count as hyperbolic it has to be larger in size than ε₂ in both, and no such range is 0.05 eV wide. Within that stretch it comes nearest at 6.87 eV, where ε is −0.61 + 6.1i across c and 0.66 + 6.6i along c."]}, "run_times": {"this_property": ["r²SCAN single point with independent-particle optics (13 atoms, 384 k-points, 89 empty bands): 63 min on 4 vCPUs (AMD EPYC)."]}}